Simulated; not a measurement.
{"formula": "Hf6SnC", "space_group": "R-3", "property": "optical response and colour of a metal", "method": {"name": "r²SCAN", "program": "dft", "known_error": "In our tests on 21 metals, its reflectance near 633 nm missed the measured one by 4 percentage points in the median, but by 19 to 28 in copper, TiN and AuAl₂, and in an earlier test by 38 in VN."}, "notes": ["The spectrum is that of independent particles, without local fields or spin–orbit coupling. The free electrons' damping isn't calculated, but taken as 0.1 eV. The transitions between bands are smeared by 0.1 eV, and their lifetimes, which would smooth peaks and dips, are left out.", "A reflectance is a flat surface's at normal incidence, and the colour is that of its mirror reflection in daylight. They and ε are means over polarisations. The film is free-standing and has that mean ε, and the sunlight is AM1.5G. The sphere is far smaller than the wavelength, and a value for a range is a mean over photon energy. The dip is the lowest clear local minimum from 390 to 750 nm, and its place is only rough.", "The lowest plasmon is taken as the first energy at which ε₁ rises through zero with an ε₂ under 2, or under 5 if that zero is sharp. The strongest peak of energy loss can lie far higher. Over 8 eV ε₁ often grazes zero, so the plasmon can be many eV wide, and another zero could have counted. Its energy hasn't been tested against measurement."], "values": {"unscreened_plasma_energy_of_free_electrons_eV": 2.45, "least_unscreened_plasma_energy_over_polarisations_eV": 2.29, "polarisation_of_plasmon_and_onset": "along c", "lowest_plasmon_eV": 16.6, "interband_onset_eV": null, "reflectance_percent": {"450 nm": 46, "550 nm": 48, "633 nm": 52, "650 nm": 51}, "permittivity_at_633_nm": {"ε1": 4.6, "ε2": 21}, "dip_in_reflectance": {"wavelength_nm": 460, "reflectance_percent": 46}, "interband_ε2": {"0.5 eV": 40, "0.75 eV": 42, "1 eV": 33, "1.25 eV": 25, "1.5 eV": 21, "2 eV": 21, "3 eV": 16, "5 eV": 8.3}, "colour_CIELAB": {"L*": 75, "a*": 2, "b*": 2, "C*": 3}, "sunlight_absorbed_by_an_opaque_piece_percent": 48, "daylight_through_a_10_nm_film_percent": 25, "width_of_hyperbolic_range_eV": 0.0, "absorption_of_a_small_sphere_in_water_um2_per_um3": {"400 to 700 nm": 13, "700 to 1350 nm": 5.1}, "mean_interband_ε2_from_800_to_2500_nm": 32}, "structure": {"cell": {"a": 8.565, "c": 7.589}, "sites": [["Hf", "18f", 0.0829, 0.2516, 0.6574], ["Sn", "3a", 0, 0, 0], ["C", "3b", 0, 0, 0.5]], "relaxed_in": "r²SCAN", "starting_structure": "a calculated one from the Alexandria database"}, "ground_state": {"method": "r²SCAN", "program": "dft", "energy_above_hull_meV_per_atom": 76, "magnetic_order": "none"}, "notes_on_the_results": {"notes": ["The free electrons' plasma energy is 2.45 eV (2.3 across c and 2.8 along c). The plasmon is given for light polarised along c, where the crystal conducts best. That polarisation's ε₁ first rises through zero at 0.45 eV, but with an ε₂ of 46 that is too damped to count as a plasmon. The lowest zero that is sharp, or has little loss, is the plasmon at 16.60 eV.", "For light polarised along c, the ε₂ of the transitions between bands is already over 1 at 0.3 eV, the lowest energy that is looked at, so no onset is given. A clear window, in which it stays under 1 just above the plasmon, is looked for only where the plasmon lies under 5 eV.", "The absorption of a small sphere of it in water has no strong, clear peak between 0.5 and 5 eV, but rises to 53 μm² per μm³ by 5 eV. The sphere's plasmon needs ε₁ near −3.5 and a small ε₂.", "From 4.46 eV to 5.69 eV, ε₁ is negative for one polarisation and positive for another, and that is the widest of several such stretches. But to count as hyperbolic it has to be larger in size than ε₂ in both, and no such range is 0.05 eV wide. Within that stretch it comes nearest at 5.04 eV, where ε is 1.1 + 8.1i across c and −2.0 + 8.9i along c."]}, "run_times": {"this_property": ["r²SCAN single point with independent-particle optics (8 atoms, 350 k-points, 165 bands, k·p interpolation between the k-points): 3.6 min on 4 vCPUs (Intel Xeon)."]}}